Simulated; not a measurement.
{"formula": "KIrCl6", "space_group": "F-43m", "property": "plasma frequency and Fermi velocity", "method": {"name": "r²SCAN+rVV10", "program": "The DFT code and BoltzTraP2 26.3.1", "known_error": "In our tests on 28 metals, its plasma frequencies missed the measured ones by 13% in the median and were mostly too high, most of all in the magnets Fe and FeSn, at 1.7 and 2.6 times the measured."}, "notes": ["BoltzTraP2 interpolated the bands from 104 irreducible k-points. The sums over the Fermi surface are at 300 K, without spin–orbit coupling. The plasma frequency is Drude's, unscreened. All electrons are taken to have one mean free path λ, which isn't calculated. Correlations that make electrons heavier are left out.", "These are the figures of the magnetic order that is given, and can change much with that order.", "The remaining notes are on the crystal's structure and ground state.", "Without a U, r²SCAN+rVV10 can turn an insulating oxide or halide with moments into a metal.", "The magnetic orders were compared without spin–orbit coupling, which is strong on Ir, and can change which is lowest.", "r²SCAN+rVV10 can give a metal moments that are too large, or that the real one lacks, and can choose the wrong order."], "caution": "The crystal's structure or ground state is in some doubt; see the notes after the results.", "structure": {"cell": {"a": 9.533}, "sites": [["K", "4a", 0, 0, 0], ["Ir", "4c", 0.25, 0.25, 0.25], ["Cl", "24g", 0.0087, 0.25, 0.25]], "relaxed_in": "r²SCAN+rVV10", "starting_structure": "a calculated one, made by putting other elements into a structure from the Materials Project or the Crystallography Open Database and relaxing it with the learned potential PET-OMat"}, "values": {"plasma_frequency_eV": 1.41, "rms_fermi_velocity_1e5_m_per_s": 1.76, "resistivity_times_mean_free_path_1e-16_ohm_m2": 46.9, "spin_polarisation_of_current_percent": -100}, "ground_state": {"method": "r²SCAN+rVV10", "program": "dft", "energy_above_hull_meV_per_atom": 44, "magnetic_order": "ferromagnetic"}, "notes_on_the_results": {"notes": ["The mean plasma frequency is 0.00 eV for the majority spin and 1.41 eV for the minority spin, which add in squares. In these sums the two spins have 0.00 and 0.67 states per eV and atom. With one relaxation time, the current's spin polarisation is 100%, in favour of the minority spin.", "The remaining notes are on the crystal's structure and ground state.", "Another structure of this formula, one from Alexandria in space group C2/c, lies 21 meV per atom below the crystal.", "Spin–orbit coupling takes the ground state's density of states at the Fermi level from 0.63 to 0.36 per eV per atom. So large a change may come from a sharp peak, and is then unreliable.", "By the formula's charges, its Ir has four 5d electrons, and in an octahedron spin–orbit coupling usually leaves such an ion with no moment (J = 0). So the real crystal may well have no moments on Ir, and no order of them. In our tests K₂OsBr₆ and Ba₂YIrO₆ kept their moments even with the coupling, though both are really non-magnetic (Warzanowski et al., doi:10.1103/PhysRevB.108.125120, 2023; and Hammerath et al., arXiv:1707.06027, 2017)."]}, "run_times": {"this_property": ["r²SCAN+rVV10 single point with band energies, 5 runs (8 atoms, 432 k-points, spin-polarised): from 8 s (bands at 104 k-points) to 35 s (bands at 320 k-points) on 16 vCPUs, summing to 97 s.", "BoltzTraP2, band interpolation and Boltzmann transport, 3 runs (8 atoms, 8 bands): from 3 s (20 irreducible k-points) to 3 s (104 irreducible k-points) on 4 vCPUs (Intel Xeon), summing to 9 s.", "Together these used 26 vCPU-minutes."]}}